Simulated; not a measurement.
{"film": "amorphous In–Ga oxide (In:Ga = 1:5)", "defect": "an oxygen vacancy", "method": "Plane-wave PAW DFT in VASP 6.6.1, with the potentials In_d, Ga_d_GW, Zn, O and H, at 450 eV, in a periodic amorphous cell of about 72 metal atoms, made self-consistent at the one k-point (¼, ¼, ¼). Each run begins with a rough one in PBEsol, which in a charged cell gives a BRMIX warning, as it starts from neutral atoms. Every run is a single point at a structure that r²SCAN relaxed in our DFT code, in a cell that a learned potential had quenched. A defect's structure is a minimum from a search about one site. It needn't be the lowest there, nor its charge the stable one. The cell has one defect for about 100 O, and a uniform background cancels any charge. Its O are matched to the perfect film's by the least movement, which also names any vacant site, and a distance from the defect is from the nearest of that site and its H. The O K edge is the absorption of X-rays by one O's 1s electron, in the dipole approximation, as the mean of three polarisations. The cell is made self-consistent, without spin, with a whole 1s electron or half of one taken from that O and from the cell, in the meta-GGA r²SCAN or LAK. With that density held, the empty levels are found at four special k-points. A line's energy is its level, plus the cost in total energy of the whole hole in the same functional, plus one constant for each method, which puts crystalline ZnO's highest peak at 537.6 eV, the median of seven published spectra, which span 1.1 eV. Lines are Gaussians, 1 eV wide at half height, and there are no vibrations or excitations of a second electron. Everything is for 528 to 548 eV. The edge is where the cross-section first reaches 0.25 Mb, the mean energy is weighted by it, and a peak is a maximum that stands out by 3% of the highest. An initial-state shift is the depth of r²SCAN's 1s level with no hole, less the mean in the perfect cell. For that, the levels of the half of the atoms that lie furthest from the defect are aligned with the perfect cell's. The O is the hydroxyl's, or at a vacancy the one within 4 Å whose level the vacancy changes most, up or down. It's compared with the O at the same site of the perfect film. A film's spectrum would be the mean over all its O. The initial-state shifts aren't corrected for the charged defect's periodic images or background. In, Ga and Zn count as bonded to O within 2.65, 2.35 and 2.5 Å, and to H within 2.45, 2.2 and 2.25, and H to O within 1.3.", "film's_making": "The film is modelled by 8 cubic, periodic and stoichiometric cells of 180 atoms, with no surface and no hydrogen of their own. A learned potential cooled each from a melt, at 10 K/ps from 1,900 to 700 K, at no pressure. r²SCAN relaxed the cells to zero pressure, though a cube keeps a shear stress of about 1 GPa, and aged them: it put a vacancy (neutral, and +2) or a proton at each O, or a hydride beside each metal atom, relaxed, undid that and relaxed again, and kept any form that was over 0.04 eV lower with no O–O or metal–metal bond. A wider search can still find lower ones. A sputtered or ALD film isn't made so, and its structure may differ.", "known_errors": "At three sites in r²SCAN with a whole hole, a 3×3×3 mesh in place of the four k-points changed the cross-section by 1% on average, and moved the edge and peaks by at most 0.1 eV, though a faint peak can come or go. No larger cell was tried, and no second code has repeated a spectrum.", "lab_check": "Six measured peaks of crystalline β-Ga₂O₃, In₂O₃ and Mg(OH)₂ were compared with our nearest ones. On the scale that we had fixed beforehand, from the highest peaks of ZnO and MgO, r²SCAN's with a whole hole were 1.0 eV off on average, or 30% of the peaks' spacing, which misses our bar of 15%. That matched different peaks of MgO, so after seeing the spectra we set the scale here on ZnO alone. On it the miss is 0.5 eV (15%) with a whole hole in either functional, which is no fresh test. Half a hole does as well on the oxides, but gives no separate first peak in the hydroxide. The heights weren't checked, and we found no measured spectrum of a film like these or of a defect.", "series": "O K edges: oxygen vacancies in amorphous In–Ga oxide (In:Ga = 1:5)", "cell": {"name": "cell 8, site 93", "atoms_with_no_defect": "In12 Ga60 O108", "side_Å": 12.98, "film's_density_g/cm³": 5.5}, "charge": "+2", "metals_about_the_vacant_site_in_the_perfect_film": "InGa2", "atoms_within_4_Å_of_the_defect_or_described_below,_by_their_numbers_in_this_cell,_xyz_in_Å": "the vacant site: 0.00 0.00 0.00; O 174: -1.58 0.83 -1.19; O 148: 2.03 -0.07 -1.18; Ga 64: -2.13 0.84 0.59; O 72: -0.24 -2.29 0.71; O 105: 1.00 0.18 2.29; Ga 16: 1.79 1.67 -0.72; In 2: 1.46 -2.13 -0.43; O 153: -1.95 -0.50 1.77; O 162: -1.24 2.24 1.39; O 90: 1.41 2.41 0.95; In 9: -0.32 -1.52 2.62; Ga 39: -2.02 -0.70 -2.26; Ga 22: 0.27 1.93 2.47; O 137: 0.57 2.61 -1.80; O 127: -0.35 -1.09 -3.02; Ga 40: 2.80 -0.12 1.88; Ga 33: -1.26 2.47 -2.02; O 85: 2.74 -1.83 1.18; Ga 53: -1.24 -3.44 -0.33; O 159: -3.61 -0.77 -1.05; O 80: -2.20 -2.61 -1.81; O 168: 0.29 -3.67 -1.43", "about_this_form": ["The film doesn't go back once this defect is undone, so its changes include a lasting rearrangement."], "O": "atom 80", "is": "the most changed O within 4 Å", "neighbours_(and_how_many_O_each_metal_has)": "Ga at 1.95 Å (4 O), Ga at 1.98 Å (5 O), Ga at 2.01 Å (5 O), Ga at 2.27 Å (5 O)", "from_the_defect_Å": 3.87, "in_the_perfect_film": "Ga at 1.91 Å (5 O), Ga at 1.93 Å (5 O), Ga at 1.94 Å (5 O)", "moved_from_there_Å": 0.68, "initial-state_shift_in_r²SCAN_eV": 0.11, "of_which_the_change_from_the_perfect_film_eV": 0.82, "absorption_in_the_perfect_film": {"cross-section_in_Mb_at_every_0.5_eV_from_528_eV": {"r²SCAN, whole hole": "0.00 0.00 0.00 0.00 0.00 0.00 0.02 0.07 0.19 0.36 0.55 0.75 0.89 0.85 0.80 0.76 0.65 0.67 0.81 0.77 0.60 0.57 0.54 0.53 0.59 0.79 0.99 0.92 0.70 0.57 0.50 0.45 0.40 0.42 0.46 0.46 0.44 0.42 0.44 0.47 0.44", "r²SCAN, half a hole": "0.00 0.00 0.00 0.00 0.01 0.02 0.05 0.12 0.22 0.32 0.46 0.64 0.75 0.81 0.93 0.88 0.71 0.67 0.77 0.78 0.76 0.71 0.60 0.56 0.64 0.84 1.12 1.19 1.04 0.81 0.64 0.53 0.50 0.54 0.56 0.55 0.51 0.50 0.54 0.55 0.51", "LAK, whole hole": "0.00 0.00 0.00 0.00 0.00 0.01 0.02 0.08 0.21 0.39 0.58 0.76 0.85 0.78 0.77 0.76 0.66 0.63 0.76 0.72 0.57 0.54 0.52 0.50 0.54 0.71 0.93 0.90 0.71 0.59 0.52 0.44 0.40 0.41 0.44 0.44 0.42 0.41 0.44 0.47 0.43"}, "peaks_in_eV_(and_Mb)": {"r²SCAN, whole hole": "534.1 (0.89), 537.2 (0.83), 541.1 (1.00), 545.2 (0.47)", "r²SCAN, half a hole": "535.1 (0.94), 537.2 (0.80), 541.3 (1.20), 545.0 (0.56), 547.3 (0.56)", "LAK, whole hole": "533.9 (0.85), 537.2 (0.78), 541.2 (0.96), 545.1 (0.44), 547.4 (0.47)"}, "edge_eV": {"r²SCAN, whole hole": 532.19, "r²SCAN, half a hole": 532.16, "LAK, whole hole": 532.11}, "mean_energy_eV": {"r²SCAN, whole hole": 539.37, "r²SCAN, half a hole": 539.74, "LAK, whole hole": 539.35}}, "absorption_with_the_defect": {"cross-section_in_Mb_at_every_0.5_eV_from_528_eV": {"r²SCAN, whole hole": "0.00 0.00 0.00 0.00 0.00 0.00 0.00 0.02 0.07 0.20 0.43 0.66 0.91 1.27 1.43 1.32 1.15 0.87 0.70 0.62 0.54 0.54 0.50 0.47 0.52 0.58 0.62 0.65 0.57 0.47 0.44 0.41 0.38 0.35 0.34 0.37 0.42 0.42 0.38 0.35 0.36", "r²SCAN, half a hole": "0.00 0.00 0.00 0.00 0.00 0.00 0.02 0.05 0.12 0.23 0.34 0.45 0.70 1.08 1.34 1.42 1.30 1.14 1.04 0.86 0.75 0.68 0.60 0.63 0.70 0.76 0.84 0.82 0.71 0.60 0.53 0.48 0.44 0.40 0.41 0.47 0.50 0.47 0.43 0.42 0.43", "LAK, whole hole": "0.00 0.00 0.00 0.00 0.00 0.00 0.01 0.02 0.08 0.23 0.46 0.66 0.93 1.28 1.38 1.27 1.09 0.80 0.63 0.56 0.50 0.48 0.45 0.45 0.51 0.56 0.61 0.66 0.58 0.47 0.43 0.41 0.38 0.35 0.35 0.38 0.41 0.40 0.36 0.34 0.35"}, "peaks_in_eV_(and_Mb)": {"r²SCAN, whole hole": "534.9 (1.43), 541.4 (0.66), 546.2 (0.43)", "r²SCAN, half a hole": "535.4 (1.42), 541.1 (0.85), 545.9 (0.50)", "LAK, whole hole": "534.9 (1.39), 541.4 (0.66), 546.1 (0.42)"}, "edge_eV": {"r²SCAN, whole hole": 532.62, "r²SCAN, half a hole": 532.57, "LAK, whole hole": 532.55}, "mean_energy_eV": {"r²SCAN, whole hole": 538.79, "r²SCAN, half a hole": 539.15, "LAK, whole hole": 538.78}}, "change_from_the_perfect_film_eV": {"edge": {"r²SCAN, whole hole": 0.43, "r²SCAN, half a hole": 0.41, "LAK, whole hole": 0.44}, "mean energy": {"r²SCAN, whole hole": -0.58, "r²SCAN, half a hole": -0.6, "LAK, whole hole": -0.57}}, "run_times": ["r²SCAN ground state, with core levels and field gradients, in VASP, 2 runs (179 to 180 atoms): 541 to 735 s each on 16 vCPUs (AMD EPYC, Intel Xeon).", "r²SCAN single point with a core hole, and its absorption at that density, in VASP, 2 runs (179 to 180 atoms): 1,993 to 3,086 s each on 16 vCPUs (AMD EPYC, Intel Xeon).", "r²SCAN single point with half a core hole, and its absorption at that density, in VASP, 2 runs (179 to 180 atoms): 2,300 to 2,708 s each on 16 vCPUs (Intel Xeon).", "LAK single point with a core hole, and its absorption at that density, in VASP, 2 runs (179 to 180 atoms): 3,009 to 3,639 s each on 16 vCPUs (AMD EPYC).", "LAK ground state, with core levels and field gradients, in VASP, 2 runs (179 to 180 atoms): 872 to 1,049 s each on 16 vCPUs (AMD EPYC)."]}